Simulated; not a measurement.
{"formula": "Sc2V3O8", "space_group": "P-1", "property": "band gap", "method": {"name": "HSE06, without phonons or spin–orbit coupling", "program": "dft", "known_error": "In our tests on seven magnetic oxides of Ti or V, HSE06's gap was 0.9 to 2.2 eV wider than the measured one."}, "notes": ["Whether the gap is direct is judged in the zone of the magnetic cell, which is twice as large as the crystal's primitive cell and folds its bands.", "HSE06 can hold up moments and open a false gap in a compound that is really a metal, as many with one d electron or a mixed valence are.", "The remaining notes are on the crystal's structure and ground state.", "r²SCAN+U can choose the wrong magnetic order, or give one to a crystal that really has none.", "With a U, an order of the d orbitals can distort a crystal far more than it really does."], "caution": "The crystal's structure or ground state is in some doubt; see the notes after the results.", "values": {"band_gap_eV": 1.98, "gap_type": "indirect", "least_direct_gap_eV": 2.02, "sizes_of_the_largest_moments_within_atomic_spheres_μB": {"V": 1.5}}, "structure": {"cell": {"a": 4.981, "b": 5.753, "c": 6.01, "alpha": 118.35, "beta": 107.87, "gamma": 90.23}, "sites": [["Sc", "2i", 0.1648, 0.7305, 0.4632], ["V", "1a", 0, 0, 0], ["V", "2i", 0.4979, 0.7361, 0.0088], ["O", "2i", 0.0917, 0.1135, 0.7626], ["O", "2i", 0.0919, 0.6477, 0.7621], ["O", "2i", 0.4139, 0.6191, 0.2195], ["O", "2i", 0.4313, 0.1157, 0.2154]], "relaxed_in": "r²SCAN+U (U = 1 eV on V)", "starting_structure": "a calculated one from the Alexandria database"}, "ground_state": {"method": "r²SCAN+U", "program": "dft", "energy_above_hull_meV_per_atom": 9, "band_gap_eV": 1.06, "magnetic_order": "antiferromagnetic", "kind_of_order_is_decided_in_this_method": false}, "notes_on_the_results": {"notes": ["The remaining notes are on the crystal's structure and ground state.", "The crystal's relaxation began in space group C2/m with 13 atoms in the primitive cell, and didn't keep that symmetry.", "The magnetic order is undecided, since an order in a larger cell might lie lower by a rougher run, and the search that included it couldn't be completed.", "Against the structure on which the magnetic orders were first compared, the lowest one's relaxation shifts atoms by up to 0.06 Å."]}, "run_times": {"this_property": ["HSE06 single point with band energies (26 atoms, 30 k-points, bands at 2 k-points, spin-polarised): 5.5 min on 16 vCPUs (AMD EPYC)."]}}